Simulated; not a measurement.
{"property": "core-level binding energies and their shifts (XPS)", "surface": "bare GaAs(110)", "species": "What this step leaves on the surface.", "step": "Dissociative adsorption, on bare GaAs(110): Si₂Cl₆ dissociates at its bond to SiCl₃", "equation": "Si₂Cl₆ → SiCl₃* + SiCl₃*", "notation": "A star marks what is bound to the surface. SiCl₃ is trichlorosilyl.", "molecules": ["Si₂Cl₆, hexachlorodisilane (HCDS)"], "structure_from": "r²SCAN+rVV10 in our DFT code relaxed it, after a search with a learned potential. In that functional the step's energy is -1.36 eV, where a negative one is downhill. That doesn't show that the step occurs, and the product may have lower forms.", "series": ["Core levels after a step on several surfaces: Si₂Cl₆ dissociates at its bond to SiCl₃, changing the surface"], "slab": "The slab was cut from the bulk crystal, with 5 atomic layers and a bare, relaxed back. The lowest 2 are held. Here its cell has 30 Ga, 30 As, 2 Si and 6 Cl in all, on 1.35 nm², which makes 0.74 of the added species per nm².", "definition": "A binding energy is the energy that takes one electron out of that atom's core shell, with the other electrons relaxed and the nuclei held, as in the main line of an X-ray photoelectron spectrum (XPS). It counts from the clean face's vacuum level, with the substrate's own lines held where they are on the clean face, as spectra are aligned in practice. A measured spectrum counts from the sample's Fermi level, and so lies several eV lower, so it's the distances between the lines here, the substrate's included, that compare with one. A shift is this line less the other, so that a positive one is a higher binding energy. Its initial-state part is the change in the depth of the shell's Kohn–Sham level without a hole, and its final-state part is the rest, which is negative where the hole is better screened. Satellites, multiplets and vibrations are left out.", "method": "Plane-wave PAW DFT in VASP 6.6.1, in r²SCAN, HSE06 and PBEsol, all on that one structure, with a cutoff of 450 eV, real-space projectors, Gaussian smearing of 0.05 eV, a shifted 2×2 mesh, and the Coulomb kernel cut off across the vacuum. The PAW files are Ga_d, As_GW, Si_GW and Cl_GW. Each energy is the difference of two self-consistent total energies, with and without the hole (ΔSCF). The hole is spherical and has no spin, and the rest of the core is frozen. The runs have no spin. The electron leaves the slab. Our own classical correction turns the thin slab, with a hole in every cell, into a thick solid with one hole. It treats the hole as a charge in a layered dielectric (after Komsa and Pasquarello, Phys. Rev. Lett. 110, 095505, 2013), whose permittivity is the slab's own answer to a field in r²SCAN. With a hole the bands' fillings are held, with few or no empty bands, so VASP's warnings of too few bands and of their order are expected. The energy is minimised until a step gains under 3 meV, or for at most 16 steps (twice, if those still gain over 30), in PBEsol from the ground state's orbitals, and then in each other functional from the last one's. That aims at the state which grows out of the ground state, though where the hole pulls an empty level down, electrons can drift into it. HSE06 took one point of that mesh, plus r²SCAN's change from there to the whole mesh. Charges are Bader's, from critic2, and count the hole's own. They're only a rough guide to a shift, since a hole makes its atom's basin swell, and the border between two atoms of one element moves easily. So a species' gain of Bader electrons overstates what the hole draws from the slab, most of all where its atom is bonded to the surface. A bond here is a distance within about 0.4 Å of the sum of two covalent radii.", "scale": "The calculation gives only differences, so each functional is made to match one measured line of each element, which no shift depends on: Si 2p3/2 at 107.1 eV in SiH4 gas (our estimate from the 107.3 eV that Ozaki et al., 2016 give for Si 2p, which we take for the doublet's centre); Cl 2p3/2 at 207.39 eV in HCl gas (as given by Beach, 1985); Ga 2p3/2 at 1116.4 eV from the Fermi level in gallium (as given by the X-Ray Data Booklet), with HSE06 made to match r²SCAN on GaMe3 gas instead; As 3d5/2 at 41.7 eV from the Fermi level in arsenic (as given by the X-Ray Data Booklet), with HSE06 made to match r²SCAN on AsH3 gas instead. ", "known_errors": "Our lab check was on bare and ended faces of Si, Ge, diamond and SiC, small organic molecules on Si and Ge, and bare III–V faces. r²SCAN missed 31 measured shifts between two lines of one element in one sample by 0.12 eV on average, or 25% of their mean size (HSE06 by 0.12 eV and PBEsol by 0.14 eV), and by 0.6 at most, and had the right sign in 24 of the 25 of 0.2 eV or more. It missed 6 distances between lines of unlike elements by 0.17 eV on average, or 0.06% (HSE06 by 0.16 eV and PBEsol by 0.24 eV), and by 0.3 at most. In a change of those from one species or surface to another it missed by 0.23 eV, or 25% of the changes' mean size. That met our own marks. It had no case like this one, with such a species on this sort of substrate, so these values' errors may be larger. The scale of Ga and As is set in a metallic crystal, and carries over to other materials less well. On such scales r²SCAN's binding energies of gases were off from measurements by -0.1 to +0.1 eV for Sn, -1.2 to -0.3 eV for Ti, -1.1 to -0.3 eV for Cr, +0.3 to +0.4 eV for Fe and +0.2 to +0.9 eV for Co (at most 0.3%), and no other element was tested. A distance between such a line and another element's has that error too, and shifts between like compounds should be surer. On the molecules by which we chose the PAW files, r²SCAN's shifts differed on average from those of all-electron PySCF, whose whole core relaxes, by 0.18 eV for Si (7%; 6 molecules; 0.11 eV in the final-state part alone), 0.09 eV for Cl (3%; 7 molecules; 0.03 eV in the final-state part alone), 0.04 eV for Ga (2%; 4 molecules; 0.29 eV in the final-state part alone) and 0.07 eV for As (3%; 3 molecules; 0.03 eV in the final-state part alone). In tests on a few insulators and semiconductors, a line moved by 0.03 eV on average and 0.16 at most with the holes twice as far apart, at the same coverage (21 holes, in PBEsol); by 0.03 eV on average and 0.10 at most with a thicker slab (9 holes, in PBEsol); by 0.01 eV on average and 0.08 at most with a finer k-mesh (15 holes, in PBEsol); by 0.03 eV on average and 0.13 at most with a cutoff of 600 eV and exact projectors (9 holes, in r²SCAN). Between our thin slabs of one compound, the distance of the substrate's own lines from each other varies by up to about 0.4 eV (0.7 in SrTiO₃). No shift of a surface species from a free molecule was checked against measurements, and such a one also has the error of the face's vacuum level. The lines are for this coverage, and include the field of the species in the other cells. In three PBEsol tests outside metals, a quarter of the coverage moved a line by 0.14 to 0.37 eV, or 14 to 27% of the species' change to the vacuum level. A line also depends on its structure: bonds 0.02 Å shorter moved one molecule's Hf 4f by 0.22 eV.", "substrate": {"about": "Its own lines are of a hole on one atom near the clean slab's middle, which is only 4 Å under its outermost atoms, moved by their initial-state shifts to the mean of that element's atoms there.", "binding_energy_eV": {"Ga 2p3/2": {"r²SCAN": 1121.82, "HSE06": 1121.84, "PBEsol": 1121.66}, "As 3d5/2": {"r²SCAN": 45.7, "HSE06": 45.74, "PBEsol": 45.76}}, "electronic_permittivity_in_the_slab's_middle_in_r²SCAN": 11.9, "change_of_the_vacuum_level_from_the_clean_face's_in_r²SCAN_eV": 0.18}, "lines": [{"line": "Si 2p3/2", "atom": "Si1", "which_is": "Si in Cl3Si, bonded to 3 Cl, and to As of the surface", "atoms_like_it_with_itself": 1, "bond_lengths_ang": {"Cl": [2.03, 2.05, 2.07], "surface As": [2.33]}, "height_over_the_clean_face's_outermost_heavy_atom_ang": 1.6, "binding_energy_eV": {"r²SCAN": 107.84, "HSE06": 107.91, "PBEsol": 107.58}, "shifts": [{"from": "free Si2Cl6's Si bonded to 3 Cl and Si", "eV": {"r²SCAN": -1.35, "HSE06": -1.39, "PBEsol": -1.47}, "initial-state_part_in_r²SCAN_eV": 0.49, "final-state_part_in_r²SCAN_eV": -1.84}], "in_r²SCAN": {"bader_charge_without_and_with_the_hole_e": [2.4, 1.58], "species'_gain_of_bader_electrons_with_the_hole": 0.8, "correction_for_the_hole's_images_already_included_eV": 2.38}}, {"line": "Cl 2p3/2", "atom": "Cl2", "which_is": "Cl in Cl3Si, bonded to Si", "atoms_like_it_with_itself": 6, "bond_lengths_ang": {"Si": [2.13]}, "height_over_the_clean_face's_outermost_heavy_atom_ang": 1.7, "binding_energy_eV": {"r²SCAN": 204.31, "HSE06": 204.25, "PBEsol": 204.25}, "shifts": [{"from": "free Si2Cl6's Cl bonded to Si", "eV": {"r²SCAN": -2.15, "HSE06": -2.21, "PBEsol": -2.17}, "initial-state_part_in_r²SCAN_eV": -0.2, "final-state_part_in_r²SCAN_eV": -1.95}], "in_r²SCAN": {"bader_charge_without_and_with_the_hole_e": [-0.74, -0.04], "species'_gain_of_bader_electrons_with_the_hole": 0.26, "range_of_the_like_atoms'_initial-state_shifts_from_this_one_eV": [-0.38, 0.61], "correction_for_the_hole's_images_already_included_eV": 2.45}}, {"line": "Si 2p3/2", "atom": "Si3", "which_is": "Si in Cl3Si, bonded to 3 Cl, and to Ga of the surface", "atoms_like_it_with_itself": 1, "bond_lengths_ang": {"Cl": [2.05, 2.06, 2.13], "surface Ga": [2.43]}, "height_over_the_clean_face's_outermost_heavy_atom_ang": 1.9, "binding_energy_eV": {"r²SCAN": 106.94, "HSE06": 106.99, "PBEsol": 106.81}, "shifts": [{"from": "free Si2Cl6's Si bonded to 3 Cl and Si", "eV": {"r²SCAN": -2.24, "HSE06": -2.3, "PBEsol": -2.24}, "initial-state_part_in_r²SCAN_eV": -0.47, "final-state_part_in_r²SCAN_eV": -1.77}], "in_r²SCAN": {"bader_charge_without_and_with_the_hole_e": [1.93, 1.42], "species'_gain_of_bader_electrons_with_the_hole": 0.49, "correction_for_the_hole's_images_already_included_eV": 2.46}}, {"line": "Ga 2p3/2", "atom": "Ga4", "which_is": "surface Ga bonded to 3 As, and to Si of the species", "atoms_like_it_with_itself": 1, "bond_lengths_ang": {"As": [2.44, 2.46, 2.58], "species Si": [2.43]}, "height_over_the_clean_face's_outermost_heavy_atom_ang": -0.2, "binding_energy_eV": {"r²SCAN": 1121.86, "HSE06": 1121.89, "PBEsol": 1121.7}, "shifts": [{"from": "the substrate's own line", "eV": {"r²SCAN": 0.04, "HSE06": 0.05, "PBEsol": 0.05}, "initial-state_part_in_r²SCAN_eV": -0.06, "final-state_part_in_r²SCAN_eV": 0.1}], "in_r²SCAN": {"bader_charge_without_and_with_the_hole_e": [0.61, 0.47], "correction_for_the_hole's_images_already_included_eV": 2.24}}, {"line": "As 3d5/2", "atom": "As5", "which_is": "surface As bonded to 3 Ga, and to Si of the species", "atoms_like_it_with_itself": 1, "bond_lengths_ang": {"Ga": [2.48, 2.52, 2.58], "species Si": [2.33]}, "height_over_the_clean_face's_outermost_heavy_atom_ang": -0.3, "binding_energy_eV": {"r²SCAN": 46.43, "HSE06": 46.5, "PBEsol": 46.43}, "shifts": [{"from": "the substrate's own line", "eV": {"r²SCAN": 0.74, "HSE06": 0.76, "PBEsol": 0.67}, "initial-state_part_in_r²SCAN_eV": 0.54, "final-state_part_in_r²SCAN_eV": 0.2}], "in_r²SCAN": {"bader_charge_without_and_with_the_hole_e": [-0.79, -0.93], "correction_for_the_hole's_images_already_included_eV": 2.23}}], "agreement_of_the_functionals": {"shifts_whose_sign_they_agree_on": 4, "shifts_whose_sign_they_disagree_on": 0, "other_shifts_within_0.1_eV_of_zero_in_one_or_more": 1, "their_mean_span": "0.07 eV, or 5% of the shifts' mean size"}, "clean_face's_top_atoms'_binding_energies_in_r²SCAN_eV": ["As bonded to 3 Ga, 0.0 Å deep: 45.49", "Ga bonded to 3 As, 0.7 Å deep: 1122.11"], "structure": {"about": "In Å, with z along the outward normal. The atoms with lines are numbered, and the rest of the species and the slab's nearest atoms follow.", "cell_ang": [[11.98, 0.0, 0.0], [0.0, 11.295, 0.0], [0.0, 0.0, 22.0]], "atoms": ["Si1 0.00 0.00 0.00", "Cl2 5.28 -3.91 0.18", "Si3 3.19 -3.57 0.36", "Ga4 2.50 -2.64 -1.77", "As5 0.24 -1.39 -1.85", "Cl 3.09 -2.09 1.78", "Cl 2.42 -5.25 1.26", "Cl 1.68 1.14 0.26", "Cl -1.58 1.34 -0.06", "Cl -0.35 -1.12 1.66", "As 4.22 -0.92 -1.64", "As 2.22 -4.09 -3.74", "Ga -2.00 -2.40 -2.20", "Ga 0.21 0.15 -3.85", "Ga 6.10 -2.34 -2.12", "Ga -1.78 3.30 -2.20", "Ga 2.17 3.30 -2.22", "As 4.19 4.47 -1.59"]}, "run_times": ["the ground state of a slab in VASP, in PBEsol and then r²SCAN, with its answer to a field (68 atoms): 935 s on 16 vCPUs (AMD EPYC).", "the ground state of a slab in VASP, in PBEsol and then r²SCAN and then HSE06 (68 atoms): 1,653 s on 16 vCPUs (Intel Xeon).", "a core hole of a slab in VASP, in PBEsol and then r²SCAN, 5 runs (68 atoms): 382 to 597 s each on 16 vCPUs (AMD EPYC, Intel Xeon).", "a core hole of a slab in VASP, in PBEsol and then r²SCAN and then HSE06, 5 runs (68 atoms): 867 to 1,297 s each on 16 vCPUs (AMD EPYC)."]}